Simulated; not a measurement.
{"step": "Ir(acac)(CO)2* → Ir(acac)(CO)* + CO*", "covered_by": "O*, 14 in the cell, or 7.7 a nm²", "abbreviations": {"acac": "acetylacetonate, C5H7O2"}, "face": "Ir(211)", "about": "Part of a network of reactions for the thermal atomic layer deposition of Ir on itself. The slab was cut from the crystal at rev-vdW-DF2's lattice (a = 3.859 Å), and is 8.5 Å thick, with its lowest 50% of atoms held. It has (111) terraces three atoms wide, between (100) steps. In rev-vdW-DF2's tests of this slab with Cl, CO and an adatom, a finer k-mesh than the energies' moved an energy of adsorption by up to 0.008 eV (0.4%), a wider cell (where the site was the same) by 0.009 eV (0.5%), and more held layers by 0.02 eV (1.2%), where the percentages are of those energies' mean size.", "method": "Plane-wave PAW DFT in our DFT code. rev-vdW-DF2 made the structures and vibrations, from starts that learned potentials proposed, and r²SCAN+rVV10, optB88-vdW and RPBE are single points on those structures. optB88-vdW is close kin to rev-vdW-DF2, so their agreement shows little. RPBE has no dispersion, so it binds large fragments too weakly, to the slab and to each other. A star marks what is adsorbed. Energies are electronic, with no zero-point energy unless they say so. PET-MAD ran with D3 dispersion. The slab is Ir120, with its lowest 60 atoms held, in a cell of 1.82 nm² by 25 Å, with a dipole correction. Its k-mesh is 2×2 shifted for structures and 2×2 shifted for energies, which are extrapolated from a Gaussian smearing of 0.2 eV. Each energy had a search for lower electronic states. rev-vdW-DF2's also tested for a magnet, and the other methods have spin only where it found one. In a bond or a structure the slab's atoms are marked (s) and the layer's (l), and z is from the slab's highest atom under the layer alone. Atoms count as bonded within 1.22 times the sum of their covalent radii plus 0.1 Å, and hollows of different stacking aren't told apart. Wavenumbers are with the slab held still, so by the reduced mass the stretch of a bond to one of its atoms is too low, by up to about half where that atom is much the lighter. The layer is held still too, so the stretch of a heavy atom's bond to one of its light atoms can be several times too low. The layer's copies are spectators, and whatever the equation names is added to them. Every structure has that same count, which stay whole on the slab but are arranged anew, and its energy is taken against the layer alone, as its own search arranged it, which needn't be the lowest way. What is added can squeeze the spectators into the rest of a small cell, which can cost more than on a wide face at this coverage. Only a metal atom that is added, bare or in a complex, may bond to spectators, and not if one of its ligands is their like. Any other bond to one counts as another species, and so as another step. Whether such a layer would form, or last at a process's temperature, isn't tested here. Each reactant and product is at its lowest found, in a cell of its own with the whole layer. But Ir(acac)(CO)2* was sought by landing the free molecule, so a lower form may lie behind a barrier. A path may pass through such a form, and the values still count from the given one.", "the_layer_alone_in_rev-vdW-DF2": {"copies_by_their_bonds": {"O to 2 Ir": 10, "O to 3 Ir": 4}}, "search": "The learned potential PET-MAD began 18 scans and 40 guesses with the bonds half made, tried tops in 80 further arrangements of the spectators, and refined the lowest. DFT tried 4 of its lowest paths, and a lower one may exist. Moves between sites, of the spectators too, are taken to be faster than the step.", "known_errors": ["Against 15 barriers of small molecules on Ru, Rh, Ir and NiAl, derived from measurements (three are those of functionals that match molecular beams, one of them RPBE), the mean absolute error was 0.41 eV (46% of the mean size) in rev-vdW-DF2, 0.50 (55%) in r²SCAN+rVV10, 0.35 (39%) in optB88-vdW and 0.16 (18%) in RPBE. On average rev-vdW-DF2 put the 7 from the gas 0.56 eV (77%) too low, the 5 splittings on the surface 0.29 eV (31%) too low and the 3 recombinations 0.28 eV (22%) too high. In rev-vdW-DF2, 29 differences between them of over 0.2 eV (0.87 on average) were 58% off, and 86% had the right sign. So rev-vdW-DF2 missed our pass mark (0.2 eV and 25%, with differences under 50% off and 85% right in sign). RPBE met it. Trends between faces are barely tested. No measured case had a halogen, a precursor or a large ligand, or was on Mo or a silicide.", "In all 26 whole reactions that were checked against tabulated enthalpies (of metal halides, carbonyls and RuO₄), all four methods put the way from the gaseous precursor to the film too far uphill, by a mean 1.6 to 1.9 eV a molecule (47% to 57% of the mean size). Their spread doesn't show this error, and how it's shared among the steps is unknown.", "That check is of clean faces. Among spectators only two values were checked, water's binding among O on Ru and CO's barrier to burning among O on Rh (with 0.44 of a layer, against the measured 0.5), and the mean absolute error was 0.18 eV (20% of the mean size) in rev-vdW-DF2, 0.33 (37%) in r²SCAN+rVV10, 0.18 (21%) in optB88-vdW and 0.27 (30%) in RPBE. These are too few for a pass.", "A lower arrangement may exist. A fragment that is no step's reactant has seldom had such a start.", "Of 161 random states and tops on covered faces, a search twice as long from another seed found one lower by over 0.1 eV for 29 (18%), by 1.12 eV at most, and only a higher one for 25. It found one for 1 of the 2 that had none.", "In 14 random cases with no spin in the narrower cells, VASP's r²SCAN+rVV10 gave the saddles' heights over their two ends within 0.008 eV of this program's on average (1.0% of their mean size), and 0.04 eV at worst."], "outcome": "On the lowest proposed path DFT found no saddle, and its start relaxed straight to the products. The top is no stationary point: DFT relaxed it with its reacting coordinates held where PET-MAD's path was highest, and with springs on any other bond within the adsorbate that was about to part.", "entrance": "PET-MAD pressed the molecule through the layer onto the slab and lifted it off in several ways, and DFT relaxed only the highest point of the lowest one or two, with the height of its centre held and springs that keep its bonds from stretching far, which can raise it. A point whose layer then moved by over 0.8 Å is passed over, so the easiest way in may be lower. It lay 3.7 Å from the slab, and at -0.56 eV against the free molecule in rev-vdW-DF2. So no clear barrier over the gas was seen, but the potential may hide one further in. The layer moved by up to 0.3 Å in that relaxation, so a point further in may lie higher.", "in_rev-vdW-DF2": {"apart": {"Ir(acac)(CO)2*": "Ir to 5 Ir; O to 1 Ir; C to 1 Ir (×2)"}, "along_the_path": {"top": {"eV_against_the_top_on_the_structures_mesh": 0.0, "parting_Ir1–C16_Å": 2.28, "bonded": "Ir to 5 Ir; O to 1 Ir; C to 1 Ir (×2)"}, "after": {"eV_against_the_top_on_the_structures_mesh": -0.43, "parting_Ir1–C16_Å": 3.29, "bonded": "Ir to 5 Ir; O to 1 Ir; C to 1 Ir (×2)"}}, "at_the_top": {"bonds_to_the_slab_Å": {"Ir1–Ir(s)": [2.66, 2.69, 2.75, 2.77, 2.78], "O7–Ir(s)": [2.18], "C8–Ir(s)": [2.18], "C16–Ir(s)": [1.93]}, "own_bonds_Å": {"C2–C6": 1.49, "C6–O7": 1.26, "C6–C8": 1.47, "C8–C10": 1.49, "C10–C11": 1.49, "Ir1–O15": 2.11, "C10–O15": 1.26, "Ir1–C16": 2.28, "C16–O17": 1.18, "Ir1–C18": 1.88, "C18–O19": 1.15}, "bader_charge_e": 0.06, "bader_charges_e": {"Ir1": 0.46, "C2": 0.0, "C6": 0.83, "O7": -1.04, "C8": -0.15, "C10": 0.82, "C11": -0.0, "O15": -1.04, "C16": 0.84, "O17": -1.08, "C18": 0.99, "O19": -1.06}, "work_function_eV": {"the_layer_alone": 6.82, "with_it": 5.7}, "wavenumbers_cm-1": "111i 59 67 71 79 96 103 108 112 116 126 133 153 186 221 238 257 272 293 400 417 431 456 465 478 495 516 592 605 640 783 893 938 963 984 1000 1027 1173 1216 1314 1341 1344 1391 1395 1408 1411 1502 1528 1847 2015 2928 2928 2983 2991 3002 3061 3065", "to_the_nearest_spectators_Å": ["H14–O(l) 2.10", "H4–O(l) 2.64", "O19–O(l) 3.10"], "structure_Å": "Ir1 0.00 0.00 0.77; C2 -4.85 1.35 3.23; H3 -5.72 2.00 3.36; H4 -5.16 0.41 2.74; H5 -4.42 1.07 4.21; C6 -3.82 2.00 2.37; O7 -4.09 3.11 1.84; C8 -2.55 1.33 2.08; H9 -2.51 0.33 2.54; C10 -1.30 2.05 2.47; C11 -1.30 3.30 3.28; H12 -1.89 3.15 4.20; H13 -0.27 3.58 3.53; H14 -1.78 4.13 2.73; O15 -0.18 1.54 2.21; C16 -1.33 -1.55 1.79; O17 -1.36 -1.80 2.94; C18 1.32 -0.77 1.86; O19 2.04 -1.21 2.64; Ir(s) 0.28 -1.22 -1.57; Ir(s) -0.29 1.43 -1.59; Ir(s) 2.15 0.54 -0.86; Ir(s) -2.44 1.03 -0.07; Ir(s) -1.89 -1.73 -0.04; Ir(s) -3.08 3.61 -0.03; O(l) -2.56 5.12 1.05; O(l) -5.76 0.40 0.17; O(l) 3.10 -3.35 0.66"}}, "notes": ["Where a top lies below the reactants or the products, the barrier is only the rise to the higher of those.", "In RPBE the reactant lies above the free molecule at this structure, so barriers and rates from that state mean little there."], "doubts": ["Some of these results are doubtful; see the notes after them."], "notes_on_the_results": {"doubts": ["In rev-vdW-DF2 3 of 7 starts of Ir(acac)(CO)2* didn't stay as they were. The lowest of those became Ir(acac)(CO)* + CO*, 1.26 eV below the given state, which may be short-lived.", "On PET-MAD 10 of 56 starts of Ir(acac)(CO)2* broke up, so it may split where it reaches the slab, as most of those starts put it in a ready hole in the layer. Its state is only the lowest that stayed whole."]}, "run_times": ["a search for a fragment's layers with the learned potential PET-MAD (158 atoms): 4,424 s on 16 vCPUs (AMD EPYC).", "anneals by molecular dynamics, and relaxations with a learned potential, and not DFT (134 atoms): 85 s on one shared H100.", "relaxations with a learned potential, and not DFT (134 atoms): 1 s on one shared H100.", "rev-vdW-DF2 relaxation of a slab in our DFT code, 4 runs (134 atoms): 183 to 268 s each on 16 vCPUs (AMD EPYC, Intel Xeon).", "rev-vdW-DF2 single point on a slab in our DFT code, with a search for lower electronic states, 3 runs (134 to 153 atoms): 117 to 554 s each on 16 vCPUs (AMD EPYC).", "a search for a fragment's poses with the learned potential PET-MAD (139 atoms): 2,344 s on 16 vCPUs (Intel Xeon).", "a search for a step's saddles with the learned potential PET-MAD, 2 runs (139 to 153 atoms): 1,364 to 2,828 s each on 16 vCPUs (AMD EPYC, Intel Xeon).", "a search for a fragment's poses among spectators with the learned potential PET-MAD (153 atoms): 2,388 s on 16 vCPUs (AMD EPYC).", "rev-vdW-DF2 search for a saddle and its ends in our DFT code, with the learned potential PET-MAD choosing the steps (153 atoms): 2,422 s on 16 vCPUs (AMD EPYC).", "r²SCAN+rVV10 single point on a slab in our DFT code, with a search for lower electronic states, 2 runs (134 to 153 atoms): 414 to 521 s each on 16 vCPUs (Intel Xeon).", "optB88-vdW single point on a slab in our DFT code, with a search for lower electronic states, 2 runs (134 to 153 atoms): 153 to 340 s each on 16 vCPUs (Intel Xeon).", "RPBE single point on a slab in our DFT code, with a search for lower electronic states, 2 runs (134 to 153 atoms): 121 to 170 s each on 16 vCPUs (Intel Xeon).", "rev-vdW-DF2 force constants of an adsorbate by finite differences in our DFT code, 4 runs (153 atoms): 1,293 to 1,990 s each on 16 vCPUs (AMD EPYC, Intel Xeon)."]}